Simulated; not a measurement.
{"formula": "ErTmO2(CN2)", "space_group": "P3m1", "property": "relaxed structure and formation energy", "method": {"name": "r²SCAN", "program": "our DFT code", "known_error": "On compounds of trivalent lanthanides with 4f in the core in our tests, it missed measured volumes by 1.5% and five formation enthalpies by 0.1 eV per atom on average. Its competing phases and elements may have used any of our builds. Put on one zero, their energies agreed within 0.13 meV per atom in nine of ten, but about one magnetic run in fifty ended in another state."}, "notes": ["A learned potential took the relaxation's first steps, and DFT finished it. No distortion of lower symmetry was looked for, except any that an order of spins or orbitals brings, so the crystal may be unstable against one.", "The hull is built from a list of measured and predicted phases of these elements, in the same method. Most of those were relaxed by a learned potential and then loosely by DFT, which in a few left the potential's cell as it was.", "A label such as O1 counts that element's sites, in the structure's order.", "Our list of phases has no other structure of this formula, so none was compared.", "Er and Tm are calculated as trivalent, with their 4f electrons held in the core, so those moments and levels are left out. Their PAW files are pslibrary's, regenerated with an added f projector that was set by agreement with VASP.", "Holding 4f in the core leaves false steps in formation energy from one lanthanide to the next. In our tests against measurement, and relative to La₂O₃, the sesquioxides in plain r²SCAN are bound too weakly by 0.4 eV for each Pr, 0.25 for Nd and 0.1 for Sm, and too strongly by up to 0.1 for Tb to Er and 0.2 for Tm. Gd's and Lu's, with 4f in the valence, are 0.15 and 0.2 too weak on that scale. The steps are smaller in alloys. The energy above the hull mostly cancels these steps. A frozen 4f shell overstates the lanthanides' contraction. In our r²SCAN tests against measured cells, insulators' volumes were typically 2% too large with Pr or Nd and 1 to 2% too small with Dy to Tm, against 0.5% too large with Y, La or Lu. Tm's empty 4f level may really lie below the conduction band, and narrow the gap.", "The gap in r²SCAN is usually too narrow, unless a real 4f level lies inside it."], "values": {"formation_energy_eV_per_atom": -2.469, "energy_above_hull_meV_per_atom": 0, "band_gap_eV": 4.42, "gap_is_direct": true, "least_direct_gap_eV": 4.42, "density_g_per_cm3": 7.29, "volume_Å3_per_atom": 13.29, "magnetic_order_without_4f_moments": "none", "dimensions_of_bonding": 3, "is_polar": true, "nearest_neighbours_Å": {"C–N": 1.23, "Tm–O": 2.18, "Er–O": 2.19}, "neighbours": {"Er": "4 O (3 at 2.19 and 1 at 2.26 Å) and 3 N at 2.53 Å", "Tm": "4 O (3 at 2.18 and 1 at 2.24 Å) and 3 N at 2.52 Å", "C": "2 N at 1.23 Å (180° apart)", "O1": "3 Tm at 2.18 Å and 1 Er at 2.26 Å", "O2": "3 Er at 2.19 Å and 1 Tm at 2.24 Å", "N1": "1 C at 1.23 Å and 3 Tm at 2.52 Å", "N2": "1 C at 1.23 Å and 3 Er at 2.53 Å"}, "shortest_distances_of_other_pairs_Å": {"Er–Tm": 3.54, "Er–Er": 3.64, "Tm–Tm": 3.64}, "lowest_mixture_of_other_formulas": [{"formula": "Er2O2(CN2)", "space_group": "P-3m1", "share_of_atoms": 0.5, "formation_energy_eV_per_atom": -2.459, "structure_is_from": "the Materials Project"}, {"formula": "Tm2O2(CN2)", "space_group": "P-3m1", "share_of_atoms": 0.5, "formation_energy_eV_per_atom": -2.479, "structure_is_from": "the Materials Project"}], "energy_above_that_mixture_meV_per_atom": 0}, "structure": {"cell": {"a": 3.642, "c": 8.096}, "sites": [["Er", "1a", 0, 0, 0], ["Tm", "1b", "1/3", "2/3", 0.352], ["C", "1c", "2/3", "1/3", 0.6754], ["O", "1a", 0, 0, 0.2797], ["O", "1b", "1/3", "2/3", 0.0748], ["N", "1c", "2/3", "1/3", 0.524], ["N", "1c", "2/3", "1/3", 0.827]], "relaxed_in": "r²SCAN", "before_relaxation": {"source": "a calculated one from the Open Quantum Materials Database", "space_group": "P3m1", "cell": {"a": 3.646, "c": 8.087}, "sites": [["Er", "1a", 0, 0, 0], ["Tm", "1b", "1/3", "2/3", 0.3524], ["C", "1c", "2/3", "1/3", 0.6758], ["O", "1a", 0, 0, 0.2803], ["O", "1b", "1/3", "2/3", 0.0748], ["N", "1c", "2/3", "1/3", 0.5234], ["N", "1c", "2/3", "1/3", 0.8285]]}}, "notes_on_the_results": {"notes": ["Through its 4 O and 3 N, Er shares edges with 6 Er and 3 Tm. Through its 4 O and 3 N, Tm shares edges with 3 Er and 6 Tm. That count leaves out C.", "The formation energy is relative to hcp Er (taken without spin, though weak 5d moments would lower that metal by about 20 meV per atom in r²SCAN with 4f frozen), hcp Tm (taken without spin, though weak 5d moments would lower that metal by about 25 meV per atom in r²SCAN with 4f frozen), graphite, O₂ molecules and N₂ molecules.", "No moments survive from a start with parallel spins.", "The band gap is direct, at Γ. The valence bands are as high at a point near k = (0.05, 0, 0.11), to within 0.01 eV. Here k is in the reciprocal axes of the conventional cell."]}, "run_times": {"relaxation_and_ground_state": ["The learned potential PET-OMat, first guess at the structure, which DFT may not use (7 atoms): 9 s on 4 vCPUs (AMD EPYC).", "Our DFT code, r²SCAN single point, 2 runs (7 atoms): 8 s (144 k-points, spin-polarised) and 10 s (500 k-points) on 4 vCPUs (Intel Xeon).", "Our DFT code, r²SCAN relaxation (7 atoms, 144 k-points, 6 steps): 15 s on 4 vCPUs (Intel Xeon).", "Our DFT code, r²SCAN single point with band energies, 5 runs (7 atoms, 144 k-points): from 4 s (bands at 4 k-points) to 11 s (bands at 99 k-points) on 4 vCPUs (Intel Xeon), summing to 35 s.", "Together these used 5.1 vCPU-minutes."]}}